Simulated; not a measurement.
{"formula": "VTe2", "space_group": "C2/m", "property": "orbital make-up of the electronic states", "method": {"name": "r²SCAN+rVV10, with Löwdin's projections of the states", "program": "our DFT code", "known_error": "In our tests on 61 crystals, our DFT code and VASP agreed within 0.05 eV on a centre and 1 point on a share nine times in ten, but another choice of orbitals often changes a share by 10 to 60% of itself, and typically moves a centre by 0.1 eV, or by 0.3 for an early metal's d and 0.7 for a metal's p."}, "notes": ["Our DFT code projects the states on free atoms' orbitals, made orthogonal by Löwdin's method, and our own script averages over energy, so counts and shares are approximate.", "A shell's centre is the mean energy of the middle 80% of its filled states, over all its element's atoms, and its marks are the means around their 10% and 90% points. Its count includes its share of the bonds, so a formally empty shell has one too.", "Energies are from the Fermi level, and states are counted down to −17 eV. A shell may have gaps between its marks, so its centre is a mean and needn't be a level. Weight in a distant band can pull a mark far out, and the centre too.", "Densities of states are of both spins, and are converged to about 5%, except beside narrow peaks and in dips. Those at the Fermi level are averaged over about 0.1 eV, so beside a steep edge they take in its tail.", "The rest of the states lies in shells that aren't named, such as most elements' outer s, or in no orbital, as between the atoms. Most metals' empty p shells aren't projected on, so their neighbours' counts and shares take in part of that weight.", "These states are calculated without spin–orbit coupling, which would split Te 5p.", "The remaining notes are on the crystal's structure and ground state.", "A crystal with this formula and space group has been made, but this one began from another, predicted structure, and needn't have the same arrangement of atoms.", "r²SCAN+rVV10 can give a metal moments that are too large, or that the real one lacks, and can choose the wrong order.", "r²SCAN's large moments on V made several metals' volumes over 5% too large in our tests."], "caution": "The crystal's structure or ground state is in some doubt; see the notes after the results.", "structure": {"cell": {"a": 14.318, "b": 3.63, "c": 6.629, "beta": 115.93}, "sites": [["V", "4i", 0.2459, 0, 0.2815], ["Te", "4i", 0.1384, 0, 0.8185], ["Te", "4i", 0.3906, 0, 0.707]], "relaxed_in": "r²SCAN+rVV10", "starting_structure": "a calculated one from the Alexandria database"}, "values": {"filled_shells": {"V 3d": {"electrons_per_atom": 3.9, "centre_eV": -1.74, "lower_mark_eV": -4.3, "upper_mark_eV": -0.4}, "Te 5s": {"electrons_per_atom": 1.9, "centre_eV": -11.15, "lower_mark_eV": -12.2, "upper_mark_eV": -8.1}, "Te 5p": {"electrons_per_atom": 4.3, "centre_eV": -2.8, "lower_mark_eV": -4.8, "upper_mark_eV": -0.9}}, "states_at_the_fermi_level_per_eV_per_atom": 0.47, "mean_states_per_eV_per_atom_in_ranges_from_the_fermi_level": {"−1.5 to 0 eV": 0.8, "−0.3 to 0 eV": 0.48, "0 to 0.3 eV": 0.46, "0 to 1.5 eV": 0.62}, "shares_at_the_fermi_level_percent": {"V 3d": 59, "Te 5p": 38, "Te 5s": 1, "the rest": 2}, "states_at_the_fermi_level_per_eV_per_atom_of_its_element": {"V 3d": 0.84, "Te 5s": 0.008, "Te 5p": 0.27}}, "ground_state": {"method": "r²SCAN+rVV10", "program": "our DFT code", "energy_above_hull_meV_per_atom": 85, "magnetic_order": "ferromagnetic", "kind_of_order_is_decided_in_this_method": false}, "notes_on_the_results": {"notes": ["Within 1.5 eV of the Fermi level the density of states, per eV and atom and averaged over about 0.1 eV, is highest (1.16) at the lower end of that range. Within 1.5 eV of the Fermi level it is lowest (0.45) at +0.15 eV.", "The remaining notes are on the crystal's structure and ground state.", "The crystal lies 85 meV per atom above another structure of this formula, one built by analogy with a form of MnTe₂, in space group Pa-3.", "The magnetic order is undecided, since the lowest states are too close to rank with confidence."]}, "run_times": {"this_property": ["Our DFT code, r²SCAN+rVV10 single point with density of states (6 atoms, 600 k-points, 3,971-point k-mesh for the density of states, spin-polarised): 2.0 min on 16 vCPUs (AMD EPYC)."]}}